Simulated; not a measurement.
{"title": "On bare hexagonal La₂O₃(0001), AlCl₃ converts the oxide: one La atom leaves with Cl ligands, and the rest of the reagent stays", "sort": "conversion", "process": "A model of a step in thermal atomic layer etching. Materials and reagents are varied systematically, so this pair needn't be a known or workable etch.", "surface": "bare hexagonal La₂O₃(0001). The reacting atom is one of the top La atoms, chosen for its low coordination. It starts with 6 O as neighbours.", "notation": "Each energy is that of its equation's right side less the left, so it's negative where energy is released. What isn't in square brackets is a gas.", "series": [{"series": "On oxides, AlCl₃ converts the oxide: a metal atom leaves with Cl ligands, and the rest of the reagent stays", "what_changes": "the surface", "here": "bare hexagonal La₂O₃(0001)"}, {"series": "On bare hexagonal La₂O₃(0001), a reagent converts the oxide: one La atom leaves with Cl ligands, and the rest of the reagent stays", "what_changes": "the reagent", "here": "AlCl₃"}, {"series": "On bare hexagonal La₂O₃(0001), MCl₃ converts the oxide: one La atom leaves with Cl ligands, and the rest of the reagent stays", "what_changes": "the central atom M", "here": "Al"}], "method": {"slab": "The slab was cut from the bulk crystal, with 2 layers of five planes, of which the lowest is held. Its back is bare and relaxed. For this record DFT relaxed all but the 45 held atoms of the slab's 90 (La₃₆O₅₄), in a periodic cell of 11.79 by 11.79 Å at 120° (1.20 nm²) that is 30 Å high.", "dft": "Plane-wave PAW DFT in our DFT code, with a cutoff of 570 eV (around which the plane waves fade out), a 2×2 mesh of k-points shifted from Γ by 0.5 and 0.5 of a step, Gaussian smearing of 0.02 eV and a dipole correction. Each gas is one molecule in a box, at the same cutoff. Structures were converged on r²SCAN+rVV10's own forces, to 0.03 eV/Å unless a doubt says otherwise, by our optimiser, in which a learned potential only chooses the next point. Each energy is then a single point with a search for lower electronic states, magnetic ones included. The values in HSE06-D3(BJ), rev-vdW-DF2, RPBE and ωB97M-V are such single points on r²SCAN+rVV10's structures, and not those methods' own minima or saddles. RPBE has no dispersion term, so can put a state that dispersion binds, as it does a large adsorbed molecule, far too high.", "search": "Each changed surface was searched with the potential PET-MAD-S 1.6, learned from r²SCAN without spin, with D3(BJ) added, in 576 relaxations from random starts, short hot dynamics, ligands placed anew and hops of anions. Only forms in which every ligand is whole and bonded to some metal atom or the new centre, and no other metal atom has moved by over 1.6 Å, were counted. Those counts include a deeper search, from new starts and with more moves of anions, for the surface with 1 Al in place of its La atom. Molecules' shapes and spins were searched with the learned potential OrbMol-v2. DFT relaxed the lowest one or few of each, and its own lowest is given. A lower form may exist."}, "known_errors": ["This sort of step hasn't been checked against measurements on surfaces.", "A search with twice the effort and another seed led DFT to a form of one of the changed surfaces over 0.1 eV lower in 11 of 46 repeated cases (by up to 1.33 eV). Those repeats were made without any deeper search. On halides, slabs with 1.5 to 2.1 times the atoms changed 12 cases' energies by 0.076 eV on average (2.1% of their mean size), and by at most 0.22. VASP, on the same structures and where it found the same total moments, changed 26 cases' energies by 0.035 eV on average (1.3% of their mean size), and by at most 0.18. A finer k-mesh changed 24 cases' energies by 0.007 eV on average (0.2% of their mean size), and by at most 0.08.", "With two or more ligands on the atom, one search alone can miss a far lower form. ", "Molecules and crystals passed our check of the changes between like cases, against measured or tabulated enthalpies, which include the vibrations that these energies lack. r²SCAN+rVV10's mean errors, with their shares of the enthalpies' mean size, were 0.17 eV (5%) for 19 sublimations of halides, 0.10 eV (9%) for 13 gaseous dimers and adducts, 0.31 eV (33%) for 9 gas reactions that each exchange two to four F for Cl (half of it from InF₃ alone) and 0.33 eV (35%) for 4 reactions that form gaseous acetylacetonates. In the first two groups its values mostly lie above the enthalpies. On r²SCAN+rVV10's structures the four shares were 4, 8, 50 and 52% in HSE06-D3(BJ); 11, 10, 39 and 46% in rev-vdW-DF2; 43, 42, 41 and 53% in RPBE; 4, 5, 35 and 24% in ωB97M-V.", "Energies are electronic ones, extrapolated to no smearing, with no zero-point, thermal or entropy terms and no spin–orbit coupling. They hold for this slab and coverage, and the slab's size wasn't varied for this case.", "These are differences between minima. No barrier was calculated, nor any decomposition of the ligands, and each gas is the one written molecule, though some would condense or form larger ones.", "A conversion counts from the free reagent and the bare surface, so it includes the binding of all that stays. The merely adsorbed reagent may lie far lower, so a negative value doesn't show that the oxide is etched."], "values": [{"quantity": "energy of the conversion", "definition": "[the starting surface] + AlCl₃ → [the surface with 1 Al in place of its La atom] + LaCl₃", "eV": {"r²SCAN+rVV10": 0.91, "HSE06-D3(BJ)": 1.14, "rev-vdW-DF2": 0.87, "RPBE": 0.3, "ωB97M-V": 0.96}, "agreement": "The 4 methods with dispersion agree on the sign, and span 0.27 eV, or 30% of r²SCAN+rVV10's value. RPBE, without dispersion, has the same sign as r²SCAN+rVV10."}], "states": {"about": "All of these are r²SCAN+rVV10's, unless a key names another method. An atom's number is its place in the cell, and a bonded neighbour is any atom within about 1.3 times the sum of the covalent radii. A slab's gap and edges are those of the whole thin slab at its k-points, surface states and underside included, so they aren't the material's own. Those points omit Γ, so they can overstate even the slab's gap, and serve only to compare states. Where a molecule has no bound empty level, its LUMO is a state of its box. The dipole is the whole cell's, and is positive where its positive end is on top. Numbers differ from state to state. Positions are those of the reacting atom, its ligands and their bonded neighbours, or of the atoms around a vacancy, with the vacuum along +z.", "each": [{"state": "the starting surface", "formula": "La₃₆O₅₄", "bonded_neighbours_Å": {"La78": "O87 2.35, O90 2.35, O86 2.35, O69 2.72, O70 2.72, O72 2.72"}, "bonds_that_tie_it_to_the_surface_Å": {"La78": [2.35, 2.35, 2.35, 2.72, 2.72, 2.72]}, "bader_charges_e": {"La78": 2.09}, "gap_eV": {"r²SCAN+rVV10": 4.45, "HSE06-D3(BJ)": 5.39}, "band_edges_from_the_vacuum_eV": {"r²SCAN+rVV10": {"highest_filled": -5.74, "lowest_empty": -1.29}, "HSE06-D3(BJ)": {"highest_filled": -6.37, "lowest_empty": -0.98}}, "dipole_e_Å": 0.01, "positions_Å": "O69 0.00 6.80 14.16; O70 1.96 10.20 14.16; O72 3.92 6.80 14.16; La78 1.96 7.94 15.67; O86 1.96 5.67 16.27; O87 0.00 9.07 16.27; O90 3.92 9.07 16.27"}, {"state": "AlCl₃", "formula": "AlCl₃", "bonded_neighbours_Å": {"Al1": "Cl3 2.07, Cl2 2.07, Cl4 2.07"}, "bader_charges_e": {"Al1": 2.44, "Cl4": -0.81}}, {"state": "the surface with 1 Al in place of its La atom", "formula": "AlLa₃₅O₅₄", "other_starts_relaxed_by_dft_lie_higher_by_eV": [0.21, 0.23], "bonded_neighbours_Å": {"Al90": "O86 1.76, O89 1.76, O85 1.76"}, "bonds_that_tie_it_to_the_surface_Å": {"Al90": [1.76, 1.76, 1.76]}, "bader_charges_e": {"Al90": 2.51}, "gap_eV": {"r²SCAN+rVV10": 4.09, "HSE06-D3(BJ)": 4.89}, "band_edges_from_the_vacuum_eV": {"r²SCAN+rVV10": {"highest_filled": -5.38, "lowest_empty": -1.29}, "HSE06-D3(BJ)": {"highest_filled": -6.01, "lowest_empty": -1.12}}, "dipole_e_Å": 0.14, "positions_Å": "O85 1.96 6.18 16.12; O86 0.44 8.81 16.12; O89 3.48 8.81 16.13; Al90 1.96 7.93 16.08"}, {"state": "LaCl₃", "formula": "LaCl₃", "bonded_neighbours_Å": {"La1": "Cl3 2.58, Cl4 2.58, Cl2 2.58"}, "bader_charges_e": {"La1": 2.07, "Cl2": -0.69, "Cl3": -0.69, "Cl4": -0.69}, "homo_lumo_gap_eV": {"r²SCAN+rVV10": 4.88, "HSE06-D3(BJ)": 5.58}, "positions_Å": "La1 8.31 8.38 8.52; Cl2 6.22 7.99 7.06; Cl3 9.83 6.35 8.91; Cl4 9.49 10.66 8.24"}]}, "run_times": ["r²SCAN+rVV10 relaxation in our DFT code, with the learned potential PET-MAD choosing the steps, 4 runs (90 atoms): 78 to 260 s each on 16 vCPUs (AMD EPYC, Intel Xeon).", "r²SCAN+rVV10 single point in our DFT code, with a search for lower electronic states, 4 runs (90 atoms): 175 to 779 s each on 16 vCPUs (AMD EPYC, Intel Xeon).", "search for low forms with the learned potential PET-MAD and D3(BJ), 4 runs (90 to 92 atoms): 1,760 to 4,633 s each on 16 vCPUs (AMD EPYC).", "search for low forms with the learned potential PET-MAD and D3(BJ) (90 atoms): 1,950 s on 32 vCPUs (AMD EPYC).", "rev-vdW-DF2 single point in our DFT code, with a search for lower electronic states, 2 runs (90 atoms): 117 to 209 s each on 16 vCPUs (AMD EPYC, Intel Xeon).", "RPBE single point in our DFT code, with a search for lower electronic states, 2 runs (90 atoms): 113 to 158 s each on 16 vCPUs (AMD EPYC).", "HSE06-D3(BJ) single point in our DFT code, with a search for lower electronic states (90 atoms): 36 s on one H200.", "ωB97M-V single point in our DFT code, with a search for lower electronic states (90 atoms): 90 s on one H200.", "search for a molecule's low forms with the learned potential OrbMol-v2, 2 runs (4 atoms): 10 to 12 s each on 8 vCPUs (AMD EPYC).", "r²SCAN+rVV10 relaxation of a molecule in our DFT code, with the learned potential OrbMol-v2 choosing the steps, 2 runs (4 atoms): 15 to 17 s each on 16 vCPUs (AMD EPYC).", "r²SCAN+rVV10 single point of a molecule in our DFT code, with a search for lower electronic states, 2 runs (4 atoms): 30 to 38 s each on 8 vCPUs (AMD EPYC).", "rev-vdW-DF2 single point of a molecule in our DFT code, with a search for lower electronic states, 2 runs (4 atoms): 22 to 26 s each on 8 vCPUs (AMD EPYC).", "RPBE single point of a molecule in our DFT code, with a search for lower electronic states, 2 runs (4 atoms): 10 to 13 s each on 8 vCPUs (AMD EPYC).", "HSE06-D3(BJ) single point of a molecule in our DFT code, with a search for lower electronic states, 2 runs (4 atoms): 23 to 31 s each on 8 vCPUs (AMD EPYC).", "ωB97M-V single point of a molecule in our DFT code, with a search for lower electronic states, 2 runs (4 atoms): 54 to 78 s each on 8 vCPUs (AMD EPYC).", "a run of our DFT code that needed more memory, 2 runs (90 atoms): 727 to 1,874 s each on 16 vCPUs (AMD EPYC 9755, Intel Xeon).", "HSE06-D3(BJ) single point in our DFT code, with a search for lower electronic states (90 atoms): 474 s on 32 vCPUs (Intel Xeon).", "ωB97M-V single point in our DFT code, with a search for lower electronic states (90 atoms): 4,157 s on 32 vCPUs (AMD EPYC 9755)."]}